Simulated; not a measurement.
{"formula": "La2CoPtN", "space_group": "P4/mmm", "property": "relaxed structure and formation energy", "method": {"name": "r²SCAN", "program": "our DFT code", "known_error": "On magnetic metals in our tests, it missed measured formation enthalpies by 0.08 eV per atom and volumes by 2% on average. Its competing phases and elements may have used any of our builds. Put on one zero, their energies agreed within 0.13 meV per atom in nine of ten, but about one magnetic run in fifty ended in another state."}, "notes": ["A learned potential took the relaxation's first steps, and DFT finished it. No distortion of lower symmetry was looked for, except any that an order of spins or orbitals brings, so the crystal may be unstable against one.", "The values with spin–orbit coupling rest on a further run, with no atom moved and the spins started along c. All the others leave it out. In our tests on six compounds, our DFT code and VASP differed by 0.01 eV per atom on average in the coupling's effect on the formation energy.", "The hull is built from a list of measured and predicted phases of these elements, in the same method. Most of those were relaxed by a learned potential and then loosely by DFT, which in a few left the potential's cell as it was.", "In our tests the cohesive energies of 22 transition metals missed by 0.4 eV per atom on average, and a compound carries its elements' errors in proportion.", "The states at the Fermi level are averaged over about 0.1 eV.", "Our list of phases has no other structure of this formula, so none was compared.", "r²SCAN can give a metal moments that are too large, or that the real one lacks, and can choose the wrong order.", "r²SCAN puts the magnetic metals Cr, Fe and Co too low in energy beside many of their compounds, so this crystal's energy above the hull may be too high."], "structure": {"cell": {"a": 5.198, "c": 3.655}, "sites": [["La", "2e", 0, 0.5, 0.5], ["Co", "1a", 0, 0, 0], ["Pt", "1c", 0.5, 0.5, 0], ["N", "1b", 0, 0, 0.5]], "relaxed_in": "r²SCAN", "before_relaxation": {"source": "a calculated one from the Alexandria database", "space_group": "P4/mmm", "cell": {"a": 5.238, "c": 3.596}, "sites": [["La", "2e", 0, 0.5, 0.5], ["Co", "1a", 0, 0, 0], ["Pt", "1c", 0.5, 0.5, 0], ["N", "1b", 0, 0, 0.5]]}}, "values": {"formation_energy_eV_per_atom": -0.987, "energy_above_hull_meV_per_atom": 135, "cohesive_energy_eV_per_atom": 5.6, "band_gap_eV": 0.0, "states_at_fermi_level_per_eV_per_atom": 0.33, "unenhanced_sommerfeld_coefficient_mJ_per_K2_per_mol_of_atoms": 0.78, "density_g_per_cm3": 9.18, "volume_Å3_per_atom": 19.75, "magnetic_order": "antiferromagnetic", "kind_of_order_is_decided_in_this_method": true, "net_moment_μB_per_formula_unit": 0.0, "formation_energy_with_spin_orbit_eV_per_atom": -0.968, "band_gap_with_spin_orbit_eV": 0.0, "states_at_fermi_level_with_spin_orbit_per_eV_per_atom": 0.34, "dimensions_of_bonding": 3, "is_polar": false, "nearest_neighbours_Å": {"Co–N": 1.83, "La–N": 2.6, "La–Pt": 3.18}, "neighbours": {"La": "2 N at 2.60 Å (180° apart), 4 Co at 3.18 Å, 4 Pt at 3.18 Å and 6 La (2 at 3.66 and 4 at 3.68 Å)", "Co": "2 N at 1.83 Å (180° apart) and 8 La at 3.18 Å", "Pt": "8 La at 3.18 Å [cube]", "N": "2 Co at 1.83 Å (180° apart) and 4 La at 2.60 Å [NCo₂La₄ octahedron]"}, "shortest_distances_of_other_pairs_Å": {"Co–Co": 3.66, "Pt–Pt": 3.66, "Co–Pt": 3.68}, "lowest_mixture_of_other_formulas": [{"formula": "LaN", "space_group": "I4mm", "share_of_atoms": 0.4, "formation_energy_eV_per_atom": -1.531, "structure_is_from": "our own calculations"}, {"formula": "LaPt", "space_group": "Cmcm", "share_of_atoms": 0.4, "formation_energy_eV_per_atom": -1.273, "structure_is_from": "the Materials Project"}, {"formula": "Co", "share_of_atoms": 0.2}], "energy_above_that_mixture_meV_per_atom": 135}, "notes_on_the_results": {"notes": ["The formation energy is relative to double hcp La, ferromagnetic fcc Co (lower in r²SCAN than its usual form), fcc Pt and N₂ molecules.", "The LaN in the mixture lies 12 meV per atom below a measured form, which is in space group Fm-3m (COD 1537959)."]}, "run_times": {"relaxation_and_ground_state": ["The learned potential PET-OMat, first guess at the structure, which DFT may not use (5 atoms): 9 s on 4 vCPUs (AMD EPYC).", "Our DFT code, r²SCAN single point, 10 runs: from 8 s (5 atoms, 432 k-points, light settings) to 31 s (10 atoms, 216 k-points, spin-polarised, light settings) on 4 vCPUs (AMD EPYC), summing to 2.9 min.", "Our DFT code, r²SCAN single point, 4 runs (spin-polarised): from 14 s to 24 s (both of those: 10 atoms, 512 k-points) on 16 vCPUs (AMD EPYC), summing to 76 s.", "Our DFT code, r²SCAN relaxation, 2 runs (5 atoms): 13 s (350 k-points, 4 steps) and 46 s (384 k-points, spin-polarised, 9 steps) on 4 vCPUs (AMD EPYC).", "Our DFT code, r²SCAN relaxation, 3 runs (10 atoms, spin-polarised): from 12 s (245 k-points, 5 steps) to 22 s (200 k-points, 5 steps) on 16 vCPUs (AMD EPYC), summing to 50 s.", "Our DFT code, r²SCAN single point with band energies (10 atoms, 512 k-points, bands at 225 k-points, spin-polarised): 39 s on 16 vCPUs (AMD EPYC).", "Our DFT code, r²SCAN single point with density of states (10 atoms, 96 k-points, 768-point k-mesh for the density of states, spin-polarised): 15 s on 16 vCPUs (AMD EPYC).", "Our DFT code, r²SCAN+SOC single point with density of states (10 atoms, 96 k-points, 768-point k-mesh for the density of states): 58 s on 16 vCPUs (AMD EPYC).", "Together these used 80 vCPU-minutes."]}}